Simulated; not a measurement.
{"formula": "VNiSb", "space_group": "P4/nmm", "property": "orbital make-up of the electronic states", "method": {"name": "r²SCAN, with Löwdin's projections of the states", "program": "our DFT code", "known_error": "In our tests on 61 crystals, our DFT code and VASP agreed within 0.05 eV on a centre and 1 point on a share nine times in ten, but another choice of orbitals often changes a share by 10 to 60% of itself, and typically moves a centre by 0.1 eV, or by 0.3 for an early metal's d and 0.7 for a metal's p."}, "notes": ["Our DFT code projects the states on free atoms' orbitals, made orthogonal by Löwdin's method, and our own script averages over energy, so counts and shares are approximate.", "A shell's centre is the mean energy of the middle 80% of its filled states, over all its element's atoms, and its marks are the means around their 10% and 90% points. Its count includes its share of the bonds, so a formally empty shell has one too.", "Energies are from the Fermi level, and states are counted down to −12 eV, or −17 for V 3d, Sb 5s and Sb 5p. A shell may have gaps between its marks, so its centre is a mean and needn't be a level. Weight in a distant band can pull a mark far out, and the centre too.", "Densities of states are of both spins, and are converged to about 5%, except beside narrow peaks and in dips. Those at the Fermi level are averaged over about 0.1 eV, so beside a steep edge they take in its tail.", "The rest of the states lies in shells that aren't named, such as most elements' outer s, or in no orbital, as between the atoms. Most metals' empty p shells aren't projected on, so their neighbours' counts and shares take in part of that weight.", "These states are calculated without spin–orbit coupling, which would split Sb 5p.", "The remaining notes are on the crystal's structure and ground state.", "r²SCAN can give a metal moments that are too large, or that the real one lacks, and can choose the wrong order."], "structure": {"origin_choice": 2, "cell": {"a": 3.774, "c": 6.558}, "sites": [["V", "2a", 0.75, 0.25, 0], ["Ni", "2c", 0.25, 0.25, 0.2831], ["Sb", "2c", 0.25, 0.25, 0.6797]], "relaxed_in": "r²SCAN", "starting_structure": "a calculated one from the Alexandria database"}, "values": {"filled_shells": {"V 3d": {"electrons_per_atom": 4.0, "centre_eV": -1.88, "lower_mark_eV": -4.2, "upper_mark_eV": -0.5}, "Ni 3d": {"electrons_per_atom": 8.9, "centre_eV": -2.03, "lower_mark_eV": -3.5, "upper_mark_eV": -0.8}, "Sb 5s": {"electrons_per_atom": 1.7, "centre_eV": -10.03, "lower_mark_eV": -11.8, "upper_mark_eV": -4.6}, "Sb 5p": {"electrons_per_atom": 3.6, "centre_eV": -3.98, "lower_mark_eV": -6.4, "upper_mark_eV": -1.1}}, "states_at_the_fermi_level_per_eV_per_atom": 0.52, "mean_states_per_eV_per_atom_in_ranges_from_the_fermi_level": {"−1.5 to 0 eV": 1.08, "−0.3 to 0 eV": 0.61, "0 to 0.3 eV": 0.45, "0 to 1.5 eV": 0.6}, "shares_at_the_fermi_level_percent": {"V 3d": 39, "Ni 3d": 35, "Sb 5p": 17, "Sb 5s": 2, "the rest": 7}, "states_at_the_fermi_level_per_eV_per_atom_of_its_element": {"V 3d": 0.61, "Ni 3d": 0.53, "Sb 5s": 0.032, "Sb 5p": 0.27}}, "ground_state": {"method": "r²SCAN", "program": "our DFT code", "energy_above_hull_meV_per_atom": 6, "magnetic_order": "antiferromagnetic"}, "notes_on_the_results": {"notes": ["Within 1.5 eV of the Fermi level the density of states, per eV and atom and averaged over about 0.1 eV, is highest (1.44) at −0.90 eV. It stays above half of that from −2.88 to −0.28 eV, which reaches beyond those 1.5 eV. Within 1.5 eV of the Fermi level it is lowest (0.44) at +0.20 eV."]}, "run_times": {"this_property": ["Our DFT code, r²SCAN single point with density of states (12 atoms, 300 k-points, 1,445-point k-mesh for the density of states, spin-polarised): 29 s on 16 vCPUs (AMD EPYC)."]}}